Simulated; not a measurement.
{"formula": "PdSc6S4", "space_group": "Cmcm", "property": "relaxed structure and formation energy", "method": {"name": "r²SCAN", "program": "dft", "known_error": "On compounds other than oxides and halides in our tests, it missed measured formation enthalpies by 0.06 eV per atom and volumes by 1.6% on average. Its competing phases and elements may have used any of our builds. Put on one zero, their energies agreed within 0.13 meV per atom in nine of ten, but about one magnetic run in fifty ended in another state."}, "notes": ["A learned potential took the relaxation's first steps, and DFT finished it. No distortion of lower symmetry was looked for, except any that an order of spins or orbitals brings, so the crystal may be unstable against one.", "The hull is built from a list of measured and predicted phases of these elements, in the same method. Most of those were relaxed by a learned potential and then loosely by DFT, which in a few left the potential's cell as it was.", "In our tests the cohesive energies of 22 transition metals missed by 0.4 eV per atom on average, and a compound carries its elements' errors in proportion.", "The states at the Fermi level are averaged over about 0.1 eV.", "A label such as Sc1 counts that element's sites, in the structure's order.", "The formation energy is relative to fcc Pd (ferromagnetic in r²SCAN, unlike the real metal; the moments lower that metal by about 10 meV per Pd atom), hcp Sc (ferromagnetic in r²SCAN, unlike the real metal; the moments lower that metal by about 40 meV per Sc atom) and orthorhombic S₈.", "Our list of phases has no other structure of this formula, so none was compared."], "values": {"formation_energy_eV_per_atom": -1.723, "energy_above_hull_meV_per_atom": 2, "cohesive_energy_eV_per_atom": 5.37, "band_gap_eV": 0.0, "states_at_fermi_level_per_eV_per_atom": 0.48, "unenhanced_sommerfeld_coefficient_mJ_per_K2_per_mol_of_atoms": 1.14, "density_g_per_cm3": 4.06, "volume_Å3_per_atom": 18.73, "magnetic_order": "none", "dimensions_of_bonding": 3, "is_polar": false, "nearest_neighbours_Å": {"Sc–S": 2.56, "Pd–Sc": 2.7}, "neighbours": {"Pd": "8 Sc (2 at 2.70, 4 at 2.77 and 2 at 3.32 Å)", "Sc1": "6 S (2 at 2.56 and 4 at 2.59 Å) and 12 Sc at 3.62 to 3.71 Å [ScS₆ octahedron]", "Sc2": "2 S at 2.57 Å, 2 Pd at 2.70 Å and 12 Sc (8 at 3.61, 2 at 3.62 and 2 at 3.72 Å)", "Sc3": "5 S (2 at 2.56, 2 at 2.60 and 1 at 2.62 Å), 1 Pd at 3.32 Å and 10 Sc at 3.53 to 3.71 Å", "Sc4": "3 S (1 at 2.58 and 2 at 2.60 Å), 2 Pd at 2.77 Å and 11 Sc at 3.20 to 3.72 Å", "S1 and S2": "6 Sc at 2.56 to 2.62 Å"}, "shortest_distances_of_other_pairs_Å": {"Pd–Pd": 3.62}, "lowest_mixture_of_other_formulas": [{"formula": "ScS", "space_group": "P6_3/mmc", "share_of_atoms": 0.727, "formation_energy_eV_per_atom": -2.123, "structure_is_by_analogy": true}, {"formula": "Sc2Pd", "space_group": "Fd-3m", "share_of_atoms": 0.273, "formation_energy_eV_per_atom": -0.662, "structure_is_from": "the Materials Project"}], "energy_above_that_mixture_meV_per_atom": 2}, "structure": {"cell": {"a": 3.621, "b": 12.076, "c": 18.846}, "sites": [["Pd", "4c", 0, 0.166, 0.25], ["Sc", "4a", 0, 0, 0], ["Sc", "4c", 0, 0.8324, 0.25], ["Sc", "8f", 0, 0.2742, 0.0883], ["Sc", "8f", 0, 0.446, 0.665], ["S", "8f", 0, 0.0863, 0.6241], ["S", "8f", 0, 0.3598, 0.5396]], "relaxed_in": "r²SCAN", "before_relaxation": {"source": "a guess, made by putting other elements into another crystal's structure, and relaxing or resizing it with learned potentials", "space_group": "Cmcm", "cell": {"a": 3.624, "b": 12.111, "c": 18.789}, "sites": [["Pd", "4c", 0, 0.1662, 0.25], ["Sc", "4a", 0, 0, 0], ["Sc", "4c", 0, 0.8344, 0.25], ["Sc", "8f", 0, 0.272, 0.0903], ["Sc", "8f", 0, 0.4469, 0.6655], ["S", "8f", 0, 0.0868, 0.6238], ["S", "8f", 0, 0.3598, 0.5393]]}}, "notes_on_the_results": {"notes": ["Through its 2 to 6 S, each Sc shares edges with 0 to 12 Sc, and corners with 6 to 10 Sc (Sc–S–Sc 86 to 179°). That count leaves out Pd.", "The relaxed crystal is itself among the listed phases, one built by analogy with a form of PtSc₆S₄.", "No lower state came from starting with parallel or opposed spins."]}, "run_times": {"relaxation_and_ground_state": ["The learned potential PET-MAD, first guess at the structure, which DFT may not use (22 atoms): 16 s on 4 vCPUs (AMD EPYC).", "r²SCAN single point, 2 runs (22 atoms): 40 s (80 k-points, light settings) and 90 s (40 k-points, spin-polarised) on 4 vCPUs (Intel Xeon).", "r²SCAN single point, 12 runs: from 19 s (22 atoms, 80 k-points, spin-polarised, light settings) to 64 s (44 atoms, 40 k-points, spin-polarised, light settings) on 16 vCPUs (Intel Xeon), summing to 6.5 min.", "r²SCAN relaxation (22 atoms, 90 k-points, 6 steps): 41 s on 16 vCPUs (Intel Xeon).", "r²SCAN single point with band energies (22 atoms, 216 k-points, bands at 126 k-points): 57 s on 16 vCPUs (Intel Xeon).", "Together these used 2.3 vCPU-hours."]}}